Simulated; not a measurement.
{"formula": "SrNbO2N", "space_group": "Ima2", "property": "Bader charges", "method": {"name": "r²SCAN, with Bader's analysis of the density", "program": "our DFT code", "known_error": "In our tests on over 100 crystals, our DFT code's and VASP's mean charges of an element differed by 0.01 e in the median, and by about 0.3 e at most, in perchlorates, where our DFT code's match a calculation with all the electrons."}, "notes": ["Sites are numbered by element in the order of the structure's list, and are given only where an element's atoms differ by 0.05 e or more.", "A Bader charge is not an oxidation state: in a salt it's usually smaller, and in an alloy it also counts how the atoms share the space.", "Our own script averages the atoms' charges, and gives any maximum of the density on a bond between two like atoms of a non-metal or metalloid to those atoms."], "structure": {"cell": {"a": 5.705, "b": 5.731, "c": 8.059}, "sites": [["Sr", "4b", 0.25, 0.2464, 0], ["Nb", "4b", 0.25, 0.7353, 0.2469], ["O", "4a", 0, 0, 0.1993], ["O", "4b", 0.25, 0.6947, 0.9823], ["N", "4a", 0, 0, 0.7576]], "relaxed_in": "r²SCAN", "starting_structure": "a calculated one from the Open Quantum Materials Database"}, "values": {"mean_charges_e": {"Sr": 1.6, "Nb": 2.67, "O": -1.35, "N": -1.57}, "charges_of_unlike_sites_e": {"O1": -1.37, "O2": -1.32}, "mean_basin_volumes_Å3": {"Sr": 16.0, "Nb": 9.3, "O": 13.2, "N": 14.2}}, "ground_state": {"method": "r²SCAN", "program": "our DFT code", "energy_above_hull_meV_per_atom": 10, "magnetic_order": "none"}, "notes_on_the_results": {"notes": ["The remaining notes are on the crystal's structure and ground state.", "The crystal's relaxation began in space group C2 with 10 atoms in the primitive cell, and ended within 0.03 Å of the higher symmetry of space group Ima2.", "The crystal lies 10 meV per atom above another structure of this formula, one from OQMD in space group Ima2 too but with its atoms arranged differently.", "At its size, the gap in r²SCAN is typically 20 to 40% too narrow, by our tests, and can be under half the real one."]}, "run_times": {"this_property": ["Our DFT code, r²SCAN single point with Bader charges (10 atoms, 300 k-points): 30 s on 4 vCPUs (AMD EPYC)."]}}